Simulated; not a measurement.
{"formula": "LaOF", "space_group": "P4/nmm", "property": "Bader charges", "method": {"name": "r²SCAN, with Bader's analysis of the density", "program": "our DFT code", "known_error": "In our tests on over 100 crystals, our DFT code's and VASP's mean charges of an element differed by 0.01 e in the median, and by about 0.3 e at most, in perchlorates, where our DFT code's match a calculation with all the electrons."}, "notes": ["A Bader charge is not an oxidation state: in a salt it's usually smaller, and in an alloy it also counts how the atoms share the space.", "Our own script averages the atoms' charges, and gives any maximum of the density on a bond between two like atoms of a non-metal or metalloid to those atoms.", "The remaining notes are on the crystal's structure and ground state.", "The gap in r²SCAN is typically 20 to 30% too narrow, by our tests."], "values": {"mean_charges_e": {"La": 2.2, "O": -1.36, "F": -0.84}, "mean_basin_volumes_Å3": {"La": 18.6, "O": 14.9, "F": 14.9}}, "structure": {"origin_choice": 2, "cell": {"a": 4.076, "c": 5.825}, "sites": [["La", "2c", 0.25, 0.25, 0.2156], ["O", "2a", 0.75, 0.25, 0], ["F", "2b", 0.75, 0.25, 0.5]], "relaxed_in": "r²SCAN", "starting_structure": "a calculated one from the Materials Project"}, "ground_state": {"method": "r²SCAN", "program": "our DFT code", "energy_above_hull_meV_per_atom": 0, "magnetic_order": "none"}, "run_times": {"this_property": ["Our DFT code, r²SCAN single point with Bader charges (6 atoms, 392 k-points): 7 s on 4 vCPUs (Intel Xeon)."]}}